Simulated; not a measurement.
{"formula": "Ca3Al2As4", "space_group": "C2/c", "property": "electronic permittivity and Born charges", "method": {"name": "HSE06 perturbation theory, with the ions held, on the structure from r²SCAN", "program": "dft", "known_error": "In our tests of HSE06 on 19 crystals without moments, the electronic permittivity was typically 2% from the measured one, and at worst 35% too low."}, "notes": ["Those differ slightly, which adds to the error of any difference between the runs, and can by itself fail a check.", "The indices and the reflectance, at normal incidence, hold well below the gap and above the vibrations, and the polarisability is by Clausius and Mossotti's relation. A single permittivity is a mean over directions, and the single index and the reflectance follow from the mean electronic permittivity. The principal indices are listed lowest first, and the birefringence is their spread.", "Tensors have x along a and y in the plane of a and b, and a Born tensor is that of the atom at its site's listed position, with a row for each direction of the field. An element's sites are numbered in the structure's order.", "The structure's stability wasn't tested in HSE06.", "The remaining notes are on the crystal's structure and ground state.", "The gap in r²SCAN is typically 20 to 30% too narrow, by our tests."], "caution": "Some of these results are doubtful; see the notes after them.", "structure": {"cell": {"a": 12.982, "b": 10.108, "c": 6.636, "beta": 90.79}, "sites": [["Ca", "4e", 0, 0.0988, 0.25], ["Ca", "8f", 0.1214, 0.372, 0.9758], ["Al", "8f", 0.2038, 0.1241, 0.5891], ["As", "8f", 0.1115, 0.3294, 0.4763], ["As", "8f", 0.1544, 0.088, 0.9381]], "relaxed_in": "r²SCAN", "starting_structure": "a calculated one from the Materials Project"}, "values": {"electronic_permittivity": 8.23, "refractive_index": 2.87, "principal_refractive_indices": [2.787, 2.89, 2.926], "birefringence": 0.14, "reflectance_below_the_gap": 0.233, "electronic_polarisability_Å3_per_formula_unit": 36.7, "electronic_permittivity_tensor": [[7.94, 0, -0.27], [0, 8.56, 0], [-0.27, 0, 8.19]], "born_charges_e": [{"site": "Ca1", "mean": 2.25, "tensor": [[2.86, 0, 0.06], [0, 1.74, 0], [-0.36, 0, 2.15]]}, {"site": "Ca2", "mean": 2.46, "tensor": [[2.41, 0.25, -0.01], [0.28, 2.78, 0.08], [0.08, 0.17, 2.18]]}, {"site": "Al", "mean": 2.21, "tensor": [[1.9, 0.1, -0.28], [0.41, 2.64, -0.4], [-0.26, 0.07, 2.11]]}, {"site": "As1", "mean": -2.97, "tensor": [[-3.26, 0.17, -0.06], [0.03, -3.19, 0.21], [-0.05, 0.14, -2.45]]}, {"site": "As2", "mean": -2.83, "tensor": [[-2.48, 0.1, 0.32], [-0.05, -3.1, 0.19], [0.41, 0.27, -2.92]]}]}, "ground_state": {"method": "r²SCAN", "program": "dft", "energy_above_hull_meV_per_atom": 0, "magnetic_order": "none"}, "notes_on_the_results": {"notes": ["The field's k-mesh was a little too coarse. So HSE06's response is corrected by two thirds of the change that r²SCAN shows from that mesh to a converged one, since HSE06's electronic permittivity changed by about that share in our tests. Uncorrected, the mean electronic permittivity is 8.05.", "Where the gap without exact exchange is narrow or closed, as it is here, HSE06's electronic permittivity can be far off."]}, "run_times": {"this_property": ["HSE06 single point (18 atoms, 24 k-points): 39 s on 16 vCPUs (Intel Xeon).", "HSE06 DFPT permittivity and Born charges with their ground state (18 atoms, 24 k-points): 25 min on 32 vCPUs (Intel Xeon).", "r²SCAN DFPT permittivity and Born charges with their ground state (18 atoms, 24 k-points): 75 s on 16 vCPUs (AMD EPYC).", "r²SCAN DFPT permittivity and Born charges with their ground state (18 atoms, 54 k-points, further k-points of its own for the field's response): 91 s on 16 vCPUs (AMD EPYC).", "Together these used 14 vCPU-hours."]}}